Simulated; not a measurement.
{"formula": "Ge2As2Se5", "space_group": "P-3m1", "property": "infrared spectrum", "method": {"name": "r²SCAN+rVV10, from the harmonic vibrations at Γ and the Born charges, with the response to a field in r²SCAN", "program": "dft", "known_error": "In our tests of r²SCAN on 200 measured infrared and Raman lines of 41 crystals, half of the frequencies were within 1.6% and nine in ten within 7%, soft ones worst, but no intensity was compared with a measurement."}, "notes": ["By symmetry, the optical modes are 4A1g + 4Eg, seen in Raman spectra alone; and 4A2u + 4Eu, seen in infrared spectra alone.", "Only a few kinds of bond are examined in naming a mode's motion, so it may also stretch others.", "The lines are at their harmonic, transverse frequencies, and a negative one is imaginary. Stability away from Γ wasn't calculated. Intensities are areas, averaged over directions and for a mole of the formula as it's written. A relative one has the largest as 100, and is null where symmetry forbids the line. Brackets give the direction of the field that is absorbed. Only the main shares of the kinetic energy are given."], "caution": "Some of these results are doubtful; see the notes after them.", "structure": {"cell": {"a": 3.849, "c": 15.819}, "sites": [["Ge", "2d", "1/3", "2/3", 0.1059], ["As", "2c", 0, 0, 0.3195], ["Se", "1a", 0, 0, 0], ["Se", "2d", "1/3", "2/3", 0.408], ["Se", "2d", "1/3", "2/3", 0.7919]], "relaxed_in": "r²SCAN+rVV10", "starting_structure": "a calculated one from the Alexandria database"}, "values": {"infrared_active_lines": 8, "strongest_line_cm-1": null, "as_calculated_for_the_unstable_structure": {"strongest_line_cm-1": null, "its_intensity_km_per_mol": null, "total_intensity_km_per_mol": 14549, "highest_polar_longitudinal_frequency_cm-1": 232, "lines": [{"frequency_cm-1": -78, "symmetry": "Eu (⊥ c)", "relative_intensity": 100, "raman_active": false, "kinetic_energy": "Se 43%, As 36%, Ge 21%", "motion": "stretches As–Se and Ge–Se"}, {"frequency_cm-1": 23, "symmetry": "Eg", "relative_intensity": null, "raman_active": true, "kinetic_energy": "As 67%, Se 22%"}, {"frequency_cm-1": 59, "symmetry": "A1g", "relative_intensity": null, "raman_active": true, "kinetic_energy": "Se 60%, As 34%"}, {"frequency_cm-1": 63, "symmetry": "Eu (⊥ c)", "relative_intensity": 0, "raman_active": false, "kinetic_energy": "Ge 47%, As 28%, Se 26%"}, {"frequency_cm-1": 90, "symmetry": "Eg", "relative_intensity": null, "raman_active": true, "kinetic_energy": "Ge 74%"}, {"frequency_cm-1": 95, "symmetry": "A2u (∥ c)", "relative_intensity": 0, "raman_active": false, "kinetic_energy": "Se 66%, As 19%, Ge 15%"}, {"frequency_cm-1": 96, "symmetry": "Eg", "relative_intensity": null, "raman_active": true, "kinetic_energy": "Se 78%, As 17%", "motion": "stretches As–Se"}, {"frequency_cm-1": 130, "symmetry": "Eu (⊥ c)", "relative_intensity": 1, "raman_active": false, "kinetic_energy": "Se 77%", "motion": "stretches Ge–Se"}, {"frequency_cm-1": 140, "symmetry": "A1g", "relative_intensity": null, "raman_active": true, "kinetic_energy": "Se 73%, Ge 23%"}, {"frequency_cm-1": 143, "symmetry": "A2u (∥ c)", "relative_intensity": 7, "raman_active": false, "kinetic_energy": "Se 51%, Ge 45%", "motion": "stretches Ge–Se"}, {"frequency_cm-1": 143, "symmetry": "Eu (⊥ c)", "relative_intensity": 0, "raman_active": false, "kinetic_energy": "Se 97%"}, {"frequency_cm-1": 146, "symmetry": "Eg", "relative_intensity": null, "raman_active": true, "kinetic_energy": "Se 85%"}, {"frequency_cm-1": 164, "symmetry": "A2u (∥ c)", "relative_intensity": 0, "raman_active": false, "kinetic_energy": "Se 89%", "motion": "stretches Ge–Se"}, {"frequency_cm-1": 200, "symmetry": "A1g", "relative_intensity": null, "raman_active": true, "kinetic_energy": "Ge 70%, Se 30%", "motion": "stretches Ge–Se"}, {"frequency_cm-1": 230, "symmetry": "A2u (∥ c)", "relative_intensity": 0, "raman_active": false, "kinetic_energy": "As 55%, Se 38%", "motion": "stretches As–Se"}, {"frequency_cm-1": 234, "symmetry": "A1g", "relative_intensity": null, "raman_active": true, "kinetic_energy": "As 61%, Se 38%", "motion": "stretches As–Se"}]}}, "ground_state": {"method": "r²SCAN+rVV10", "program": "dft", "energy_above_hull_meV_per_atom": 98, "magnetic_order": "none"}, "notes_on_the_results": {"notes": ["The mode at 78i cm⁻¹ would give the strongest line if its frequency were real. No line or strength counts as a value, since the structure is unstable.", "The Born charges, as means over directions and each element's atoms, are 5.72 for Ge, 7.72 for As and −5.38 for Se. A line's dipole needn't follow from the mean Born charges, since their principal values run from 3.72 to 6.72 for Ge, from 2.89 to 10.14 for As and from −7.05 to −0.87 for Se.", "An imaginary frequency means that in r²SCAN+rVV10 the crystal would distort along that vibration. Moving the atoms along the vibration at 78i cm⁻¹ would lower the space group to Cm or C2, or further, depending on how its components are combined.", "The remaining notes are on the crystal's structure and ground state.", "At its size, the gap in r²SCAN+rVV10 is typically 20 to 40% too narrow, by our tests, and can be under half the real one."]}, "run_times": {"this_property": ["r²SCAN+rVV10 finite-difference Γ-point phonons with their ground state (9 atoms, 225 k-points): 78 s on 16 vCPUs (AMD EPYC).", "r²SCAN DFPT permittivity and Born charges with their ground state (9 atoms, 225 k-points, 900-point k-mesh for the density and further k-points of its own for the field's response): 1.8 min on 16 vCPUs (AMD EPYC).", "Together these used 49 vCPU-minutes."]}}